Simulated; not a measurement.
{"formula": "K2Cd2O3", "space_group": "P2_1/c", "property": "lattice thermal conductivity", "of": {"temperature_K": 600}, "method": {"name": "the phonons' Boltzmann equation with three-phonon, four-phonon and isotope scattering, and wave-like tunnelling between branches, on forces from r²SCAN", "program": "The DFT code, phono3py 4.13 and FourPhonon 1.3, with our own scripts for the force constants", "known_error": "In our tests near 300 K, some in PBEsol, crystals that were too anharmonic for this method or had imaginary modes came out at 0.3 to 4 times the measured value."}, "notes": ["An element's sites are numbered in the order in which the structure lists them.", "Wavevectors q are in the reciprocal axes of the conventional cell.", "The remaining notes are on the crystal's structure and ground state.", "The gap of an oxide of Zn, Cd, In or tetravalent Sn in r²SCAN is often half the real one."], "caution": "Some of these results are doubtful; see the notes after them.", "structure": {"cell": {"a": 6.423, "b": 6.629, "c": 6.768, "beta": 117.88}, "sites": [["K", "4e", 0.1596, 0.1546, 0.4118], ["Cd", "4e", 0.3386, 0.6262, 0.5773], ["O", "2a", 0, 0, 0], ["O", "4e", 0.3704, 0.5986, 0.2626]], "relaxed_in": "r²SCAN", "starting_structure": "a measured one from the Crystallography Open Database"}, "values": {"conductivity_W_per_m_K": null}, "ground_state": {"method": "r²SCAN", "program": "dft", "energy_above_hull_meV_per_atom": 0, "magnetic_order": "none"}, "notes_on_the_results": {"notes": ["The conductivity isn't settled, since in displacements as large as thermal motion's at 600 K the cubic forces are 37.5% of the harmonic ones, and we trust force constants of the lattice at rest only up to 30%. The fitted force constants give no imaginary phonon.", "Its phonons' widths are on average 19.3% of their frequencies, counting none as over 100%, where we trust this perturbation theory only up to 8%. Without four-phonon scattering, whose calculated rates are unsure once they are so high, the mean width would be 10.0%. The solution itself came to 0.71 W/(m K), as a mean over directions. That and the figures below may be far off, and count as no values. In our tests, crystals that were too anharmonic mostly came out at 0.4 to 0.9 times their measured conductivities, but CuI at 4 times. The force constants were fitted to the forces in 100 randomly displaced supercells, with Born charges found by perturbation theory with r²SCAN.", "By direction, the solution came to 0.79 W/(m K) along a, 0.67 along b and 0.64 along c, and its principal values are 0.63, 0.67 and 0.81. The lowest lies 7° from c.", "The heat capacity is 2.21 MJ/(m³ K). In displacements as large as classical thermal motion's, the cubic forces are 37% of the harmonic ones. The strongest bonds set that figure, which says little of a loosely held atom. Over all the modes, most of which carry little heat, the phonons' widths are on average 19.3% of their frequencies, and would be 10.0% without four-phonon scattering. Four-phonon collisions make 42% of the scattering of those that carry the heat.", "Half of the heat is carried by phonons below 86 cm⁻¹, and nine tenths below 437, in a spectrum that reaches 584 and whose widest gap runs from 519 to 551. Half is carried by free paths of over 0.47 nm, in modes that hold 7.9% of the heat capacity. Half is carried by phonons that are faster than 1.6 km/s, and half by those that live longer than 0.36 ps. These medians follow whichever modes still carry the heat, so more scattering can raise them.", "By frequency, in steps of 50 cm⁻¹ from zero, the shares of the heat are 35, 20, 17, 7, 2, 2, 3, 3, 3 and 6%, with 3% above 500. By branch, counted from the lowest at each wavevector, the first 6 carry 11, 16, 7, 5, 2 and 1%, and the other 36 together 57%.", "These are the 8 modes with the largest shares of the heat on this mesh of 567 wavevectors, each with its number of equivalent wavevectors, its frequency, speed and lifetime, and their joint share: branch 2 at q = (1/9, 0, 0), ×2, 15 cm⁻¹, 2.3 km/s, 15 ps, 3.3%; branch 1 at q = (1/9, 1/9, 0), ×4, 17 cm⁻¹, 2.0 km/s, 5.5 ps, 1.4%; branch 3 at q = (0, 1/9, 0), ×2, 22 cm⁻¹, 3.9 km/s, 2.7 ps, 1.4%; branch 4 at q = (0, 0, 1/7), ×2, 35 cm⁻¹, 4.1 km/s, 1.8 ps, 1.4%; branch 1 at q = (0, 1/9, 0), ×2, 10 cm⁻¹, 1.8 km/s, 12 ps, 1.3%; branch 1 at q = (1/9, 0, −1/7), ×2, 14 cm⁻¹, 1.8 km/s, 7.8 ps, 1.1%; branch 2 at q = (1/9, 1/9, 0), ×4, 19 cm⁻¹, 2.1 km/s, 3.6 ps, 1.1%; branch 3 at q = (1/9, 0, −1/7), ×2, 30 cm⁻¹, 3.8 km/s, 1.6 ps, 1.1%. The modes nearest Γ also stand for the longer waves that the mesh misses, so their shares, and those of the lowest frequencies, depend on the mesh. The four-phonon rates are sampled at random, so the lifetime and share of a mode that is scattered mostly that way can be far off.", "It would be 39% higher without four-phonon scattering, the same with one isotope of each element, and the same by relaxation times, which treat every collision as resisting the flow. Tunnelling between modes gives 64% of it, or 0.45 W/(m K), which is left out of the shares of the heat above. Our own correction for the longest sound waves, which phono3py's mesh samples poorly, gives 3% of the conductivity. In grains of 100 nm, whose walls scatter every phonon, it is 0.70 W/(m K), or 99% as much. That includes 0.45 W/(m K) of tunnelling, which was calculated again with the walls' scattering added to the modes' widths. Of the heat in those grains, tunnelling aside, half is carried below 90 cm⁻¹ and nine tenths below 440, and the lowest three branches carry 33%. With tunnelling, the conductivity within such a grain is 0.78 W/(m K) along a, 0.66 along b and 0.63 along c. Tunnelling isn't calculated again for the mean values without four-phonon scattering and with one isotope of each element, but is held at 0.45 W/(m K).", "By the fitted force constants, the lowest optical mode at Γ is 26 cm⁻¹, with 61% of its kinetic energy on K, 22% on Cd and 16% on O (16% on O2); and the lowest mode of the waves that double the cell, at q = (1/2, 0, 1/2), is 28 cm⁻¹, with 46% of its kinetic energy on Cd, 27% on O (20% on O2) and 27% on K. Under 40 cm⁻¹ the fit can be off by tens of cm⁻¹, and can hide a weak instability. A mode can be low because its atoms are heavy, so these shares needn't show which atom is held most loosely.", "At 600 K its phonons are strongly damped. Heat then also shifts their frequencies, which is left out, and can change the value by a third or more.", "A separate calculation of its harmonic spectrum, by frozen waves, found no imaginary mode at its own wavevectors."]}, "run_times": {"this_property": ["Drawing of randomly displaced supercells: 2 s on 4 vCPUs (AMD EPYC).", "r²SCAN single point, 98 runs: from 8 s (56 atoms, 6 k-points) to 27 s (42 atoms, 3×3×3 k-mesh) on 16 vCPUs, summing to 23 min.", "r²SCAN single point, 6 runs (42 atoms, 2×2×2 k-mesh): 22 to 25 s each on 4 vCPUs (AMD EPYC), summing to 2.3 min.", "r²SCAN DFPT permittivity and Born charges with their ground state (14 atoms, 96 k-points, 400-point k-mesh for the density and further k-points of its own for the field's response): 4.0 min on 16 vCPUs (AMD EPYC).", "phono3py and FourPhonon, phonon Boltzmann transport with three-phonon scattering and randomly sampled four-phonon processes, after a fit of force constants to given forces (14 atoms, 567 three-phonon q-points): 8.0 min on 16 vCPUs (AMD EPYC).", "Together these used 9.5 vCPU-hours."]}}